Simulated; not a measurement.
{"formula": "Rb4InSbBr12", "space_group": "P4/mmm", "property": "relaxed structure and formation energy", "method": {"name": "r²SCAN+rVV10", "program": "dft"}, "notes": ["A learned potential took the relaxation's first steps, and DFT finished it. No distortion of lower symmetry was looked for, except any that an order of spins or orbitals brings, so the crystal may be unstable against one.", "The values with spin–orbit coupling rest on a further run, with no atom moved. All the others leave it out.", "The hull is built from a list of measured and predicted phases of these elements, in the same method. Most of those were relaxed by a learned potential and then loosely by DFT, which in a few left the potential's cell as it was.", "A label such as Br1 counts that element's sites, in the structure's order.", "The formation energy is relative to bcc Rb, fcc In, rhombohedral Sb and solid Br₂.", "Our list of phases has no other structure of this formula, so none was compared."], "caution": "Some of these results are doubtful; see the notes after them.", "values": {"formation_energy_eV_per_atom": -1.331, "energy_above_hull_meV_per_atom": 0, "cohesive_energy_eV_per_atom": 2.81, "band_gap_eV": 0.37, "density_g_per_cm3": 4.3, "volume_Å3_per_atom": 32.96, "magnetic_order": "none", "formation_energy_with_spin_orbit_eV_per_atom": -1.328, "band_gap_with_spin_orbit_eV": 0.36, "dimensions_of_bonding": 3, "is_polar": false, "nearest_neighbours_Å": {"Sb–Br": 2.57, "In–Br": 2.67, "Rb–Br": 3.56}, "neighbours": {"Rb": "12 Br (4 at 3.56, 4 at 3.78 and 4 at 3.91 Å) [RbBr₁₂ cuboctahedron]", "In": "6 Br (4 at 2.67 and 2 at 2.70 Å) [InBr₆ octahedron]", "Sb": "6 Br (2 at 2.57 and 4 at 2.58 Å) [SbBr₆ octahedron]", "Br1 and Br3": "1 In at 2.67 to 2.70 Å and 4 Rb at 3.56 to 3.78 Å", "Br2 and Br4": "1 Sb at 2.57 to 2.58 Å and 4 Rb at 3.78 to 3.91 Å"}, "lowest_mixture_of_other_formulas": [{"formula": "Rb2SbBr6", "space_group": "Fm-3m", "share_of_atoms": 0.5, "formation_energy_eV_per_atom": -1.263, "structure_is_from": "the Materials Project"}, {"formula": "Rb3In2Br9", "space_group": "P6_3/mmc", "share_of_atoms": 0.389, "formation_energy_eV_per_atom": -1.471, "structure_is_from": "Alexandria"}, {"formula": "RbBr3", "space_group": "Pnma", "share_of_atoms": 0.111, "formation_energy_eV_per_atom": -1.063, "structure_is_by_analogy": true}], "energy_above_that_mixture_meV_per_atom": -9}, "structure": {"cell": {"a": 7.537, "c": 10.445}, "sites": [["Rb", "4i", 0, 0.5, 0.2267], ["In", "1a", 0, 0, 0], ["Sb", "1d", 0.5, 0.5, 0.5], ["Br", "2g", 0, 0, 0.2589], ["Br", "2h", 0.5, 0.5, 0.2538], ["Br", "4j", 0.2505, 0.2505, 0], ["Br", "4k", 0.2578, 0.2578, 0.5]], "relaxed_in": "r²SCAN+rVV10", "before_relaxation": {"source": "a guess, made by putting other elements into another crystal's structure, and relaxing or resizing it with learned potentials", "space_group": "P4/mmm", "cell": {"a": 7.613, "c": 10.626}, "sites": [["Rb", "4i", 0, 0.5, 0.2211], ["In", "1a", 0, 0, 0], ["Sb", "1d", 0.5, 0.5, 0.5], ["Br", "2g", 0, 0, 0.2546], ["Br", "2h", 0.5, 0.5, 0.2586], ["Br", "4j", 0.2488, 0.2488, 0], ["Br", "4k", 0.2611, 0.2611, 0.5]]}}, "notes_on_the_results": {"notes": ["The relaxed crystal is itself among the listed phases, one built by analogy with a form of Rb₄InSbCl₁₂.", "No moments survive from a start with parallel spins.", "Whether the band gap is direct is left open, since the calculated cell is nearly 4 copies of a smaller one, whose bands it folds together.", "Spin–orbit coupling changes the gap by at most a third, and on average narrows the direct gaps by under a third of the least one, so the bands are taken not to be inverted by it.", "In r²SCAN+rVV10, a gap as narrow as this crystal's is often half the real one, or less."], "on_the_method": {"known_error": "On compounds with a large volume per atom in our tests, it missed measured formation enthalpies by 0.06 eV per atom and volumes by 1.7% on average. Its competing phases and elements may have used any of our builds. Put on one zero, their energies agreed within 0.13 meV per atom in nine of ten, but about one magnetic run in fifty ended in another state."}}, "run_times": {"relaxation_and_ground_state": ["The learned potential PET-MAD, first guess at the structure, which DFT may not use (18 atoms): 18 s on 4 vCPUs (AMD EPYC).", "r²SCAN+rVV10 single point, 4 runs (18 atoms): from 17 s (36 k-points, light settings) to 33 s (64 k-points) on 4 vCPUs (Intel Xeon), summing to 97 s.", "r²SCAN+rVV10 single point (18 atoms, 36 k-points, spin-polarised, light settings): 9 s on 16 vCPUs (Intel Xeon).", "r²SCAN+rVV10 relaxation (18 atoms, 36 k-points, 6 steps): 15 s on 16 vCPUs (Intel Xeon).", "r²SCAN+rVV10 single point with band energies (18 atoms, 36 k-points, bands at 64 k-points): 32 s on 16 vCPUs (Intel Xeon).", "r²SCAN+rVV10 single point with band energies (18 atoms, 36 k-points, bands at 6 k-points): 24 s on 4 vCPUs (Intel Xeon).", "r²SCAN+rVV10+SOC single point with band energies, 2 runs (18 atoms, 36 k-points): 29 s (with a search for the band edges over many further k-points) and 34 s (bands at 11 k-points) on 16 vCPUs (Intel Xeon).", "Together these used 41 vCPU-minutes."]}}